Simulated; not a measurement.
{"formula": "YMn4Fe8", "space_group": "I4/mmm", "property": "plasma frequency and Fermi velocity", "method": {"name": "r²SCAN", "program": "The DFT code and BoltzTraP2 26.3.1", "known_error": "In our tests on 28 metals, its plasma frequencies missed the measured ones by 13% in the median and were mostly too high, most of all in the magnets Fe and FeSn, at 1.7 and 2.6 times the measured."}, "notes": ["BoltzTraP2 interpolated the bands from 415 irreducible k-points. The sums over the Fermi surface are at 300 K, without spin–orbit coupling. The plasma frequency is Drude's, unscreened. All electrons are taken to have one mean free path λ, which isn't calculated. Correlations that make electrons heavier are left out.", "These are the figures of the magnetic order that is given, and can change much with that order.", "The remaining notes are on the crystal's structure and ground state.", "r²SCAN puts the magnetic metals Cr, Fe and Co too low in energy beside many of their compounds, so one that has been made can seem unstable, most of all where that element is among its competing phases.", "r²SCAN can give a metal moments that are too large, or that the real one lacks, and can choose the wrong order."], "caution": "The crystal's structure or ground state is in some doubt; see the notes after the results.", "structure": {"cell": {"a": 8.668, "c": 4.692}, "sites": [["Y", "2a", 0, 0, 0], ["Mn", "8f", 0.25, 0.25, 0.25], ["Fe", "8i", 0.3611, 0, 0], ["Fe", "8j", 0.2639, 0.5, 0]], "relaxed_in": "r²SCAN", "starting_structure": "a calculated one from the Alexandria database"}, "values": {"plasma_frequency_eV": 2.05, "rms_fermi_velocity_1e5_m_per_s": 1.74, "resistivity_times_mean_free_path_1e-16_ohm_m2": 21.7, "lowest_plasma_frequency_eV": 1.28, "highest_plasma_frequency_eV": 3.06, "resistivity_times_mean_free_path_along_best_axis_1e-16_ohm_m2": 10.4, "resistivity_times_mean_free_path_along_worst_axis_1e-16_ohm_m2": 47.7}, "ground_state": {"method": "r²SCAN", "program": "dft", "energy_above_hull_meV_per_atom": 182, "magnetic_order": "antiferromagnetic"}, "notes_on_the_results": {"notes": ["The plasma frequency is 1.28 eV in the ab plane and 3.06 along c, with a root mean square of 2.05. On their own k-mesh, these sums have 0.72 states per eV and atom at the Fermi level.", "The resistivity times λ is 47.7 × 10⁻¹⁶ Ω m² in the ab plane and 10.4 along c, with a harmonic mean of 21.7.", "The remaining notes are on the crystal's structure and ground state.", "In its magnetic order, a distortion shifts atoms by up to 0.03 Å, which is averaged out in the structure that is given."]}, "run_times": {"this_property": ["r²SCAN single point with band energies, 11 runs (26 atoms, 324 k-points, spin-polarised): from 71 s (bands at 74 k-points) to 7.1 min (bands at 160 k-points) on 16 vCPUs, summing to 46 min.", "BoltzTraP2, band interpolation and Boltzmann transport, 4 runs (26 atoms, 36 bands): from 6 s (36 irreducible k-points) to 10 s (415 irreducible k-points) on 4 vCPUs, summing to 31 s.", "Together these used 12 vCPU-hours."]}}